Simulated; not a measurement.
{"material": "amorphous Fe₅₆B₂₄Y₂₀", "nominal_atomic_percent": {"B": 24.0, "Fe": 56.0, "Y": 20.0}, "how_its_cells_were_made": "The learned potential PET-OMat-S 1.0 cooled 4 melts of about 100 atoms (starting temperature 3100 to 3400 K) at 84 to 93 K/ps, with its pressure corrected to DFT's, to 45% of their starting temperature, and then to 300 K in a few ps. VASP, in r²SCAN at one k-point, with collinear spin from a ferromagnetic start, then relaxed each glass's atoms and volume at 0 K. So fast a quench leaves more disorder than a real glass has, and the composition may really crystallise or unmix.", "cell": "Number 3 of 4. One cell's values scatter about the glass's.", "atoms_in_the_cell": {"B": 24, "Fe": 56, "Y": 20}, "structure": {"method": "A learned potential's quench, relaxed in r²SCAN by VASP.", "cubic_cell_side_angstrom": 11.183, "positions_angstrom": {"B": [[3.26, 5.23, 1.67], [7.29, 3.75, 4.96], [2.94, 1.77, 10.1], [8.41, 7.7, 1.34], [0.19, 10.5, 0.16], [1.51, 7.83, 9.87], [10.31, 0.12, 4.67], [1.86, 10.62, 6.15], [2.1, 7.16, 7.01], [9.15, 6.79, 5.71], [5.2, 11.16, 1.25], [6.28, 5.27, 1.29], [3.19, 10.23, 8.98], [9.25, 8.72, 8.65], [6.96, 10.84, 9.04], [7.68, 8.84, 0.33], [9.63, 10.46, 8.45], [0.48, 0.77, 3.74], [7.08, 2.59, 3.77], [4.55, 7.91, 0.81], [2.58, 1.03, 6.47], [1.07, 5.8, 7.13], [10.55, 6.14, 6.63], [0.53, 8.9, 0.9]], "Fe": [[5.61, 4.18, 3.49], [4.77, 6.28, 2.47], [7.47, 8.03, 5.91], [8.04, 3.67, 8.53], [2.69, 8.71, 5.71], [5.77, 2.98, 8.15], [8.96, 4.63, 6.3], [5.8, 9.6, 11.1], [4.96, 7.58, 4.94], [0.1, 7.1, 0.06], [2.5, 6.94, 0.41], [0.33, 4.32, 5.84], [6.51, 7.16, 0.72], [10.24, 5.7, 4.48], [3.72, 1.64, 1.08], [0.88, 7.02, 5.3], [1.95, 9.64, 10.69], [1.29, 1.99, 2.28], [1.68, 0.81, 0.27], [5.73, 1.53, 2.5], [3.82, 8.3, 9.98], [10.92, 9.25, 9.73], [0.08, 7.32, 8.36], [7.13, 3.5, 1.8], [4.18, 7.63, 7.4], [5.2, 9.99, 8.69], [6.33, 0.57, 7.36], [9.65, 9.49, 0.85], [1.79, 2.64, 4.7], [1.0, 10.55, 2.08], [4.5, 5.88, 11.1], [2.35, 6.23, 8.92], [9.95, 11.16, 2.64], [9.14, 7.6, 10.4], [2.01, 8.89, 8.16], [8.13, 1.52, 2.3], [3.65, 10.54, 6.99], [3.59, 9.84, 1.15], [4.35, 3.24, 10.02], [3.98, 0.02, 10.52], [8.92, 6.94, 7.72], [4.83, 3.8, 1.12], [7.73, 2.44, 6.53], [8.41, 10.16, 10.09], [5.57, 9.5, 6.18], [6.42, 4.63, 10.33], [4.02, 1.17, 8.36], [4.54, 5.29, 8.76], [0.56, 1.0, 5.85], [9.48, 0.48, 6.65], [8.44, 1.12, 8.59], [0.93, 10.04, 4.44], [7.53, 10.79, 1.33], [7.84, 9.78, 7.48], [10.25, 2.62, 7.16], [3.31, 3.33, 2.87]], "Y": [[2.48, 8.04, 2.93], [9.97, 1.55, 0.11], [8.98, 5.16, 0.77], [10.56, 4.79, 8.97], [3.25, 0.13, 3.79], [7.64, 11.11, 4.65], [6.62, 7.57, 9.13], [6.51, 1.6, 10.72], [10.21, 8.22, 3.13], [4.91, 2.19, 5.51], [1.89, 3.91, 11.12], [6.32, 5.45, 6.59], [3.16, 5.43, 5.23], [10.56, 9.1, 6.4], [9.76, 2.74, 4.1], [6.01, 9.02, 2.79], [0.9, 0.49, 8.63], [0.88, 4.99, 2.66], [2.36, 3.37, 7.73], [7.58, 6.11, 3.55]]}}, "density": {"method": "The volume that VASP's r²SCAN gave after the learned potential's quench.", "known_error": "Against 31 measured amorphous metals it was 3% high on average, and its root-mean-square error in a change was 9%.", "g_per_cm3": 6.13}}